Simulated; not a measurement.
{"series": "A molecule breaks one of a surface atom's bonds (the etchant: HCl; the surface: β-Si₃N₄(0001) with 6.0 NH₂ and 6.0 NH per nm²; the site: 1; the bond: to *N (a back bond); the atom's end groups: Cl; the atom's bonds to the solid: 3)", "what_changes": "the proton's relay", "about": "These values are gathered from the members' own records, and the series may have further members that aren't given here. A pair of members is compared in the methods that have both. The methods disagree on it if two put it in opposite orders, each by more than any stated margin, and it's otherwise too close to tell if one is within that margin. Signs are counted likewise. A percentage is null where the mean size is within the margin. Agreement between methods doesn't show that they're right.", "quantities": [{"quantity": "the adsorption energy, in eV", "methods_and_checks": ["Plane-wave PAW DFT on slabs in VASP 6.6.1, with no zero-point terms. A learned potential proposed the structures, r²SCAN+rVV10 converged them, and any other method is a single point on those. Where 17 saddles from the same search were set against experiments, mostly for small molecules on silicon and metals, r²SCAN+rVV10's energy from the gas was off by 0.38 eV on average (70% of their mean size), and too low in 16. Against seven measured activation energies of eliminations from silanes, halodisilanes and germanes in the gas, r²SCAN+rVV10 with zero-point terms was off by 0.18 eV on average (8%), and missed our mark on the changes between like reactions (0.28 eV off, or about 100% of their mean size). On those molecules ωB97M-V (7%) and CCSD(T) (5%) met our marks. The highest step of one atom's removal didn't predict the measured activation energies of eight whole etches of Si and SiO₂, and missed our mark. Three of those, all by halogens or their atoms, had a stage for which no path to a stable product was found, and the other five were off by 0.8 eV on average (about 80%). These checks, and any counts of repeated searches, are from calculations in our DFT code, another code. The quickest 26 of 28 steps that were searched afresh in both codes had the same sort of outcome, though in one a search found only a part of the path. Their r²SCAN+rVV10 barriers and other energies differed by a mean 0.018 eV (under 2%), and by at most 0.05 eV but for two reaction energies (0.13 and 0.28 eV), whose searches probably found different products. The other 2 weren't compared. RPBE has no dispersion term, so can put a state that dispersion binds, as it does a large adsorbed molecule, far too high. The methods' agreement is therefore also counted without it. A value “on a cluster” is a hybrid's on the slab, corrected to the named method on a cluster that is cut from it, and so isn't independent of that hybrid's."], "members": [{"member": "H₂O", "note": "Its own record lists a doubt. In its adsorbed complex a proton is shared or has passed to a base.", "r²SCAN+rVV10": -1.81, "HSE06-D3(BJ)": -1.8, "rev-vdW-DF2": -1.69, "RPBE": -0.98, "ωB97M-V on a cluster": -1.68}, {"member": "none", "note": "Its own record lists a doubt. In its adsorbed complex a proton is shared or has passed to a base.", "r²SCAN+rVV10": -1.11, "HSE06-D3(BJ)": -1.15, "rev-vdW-DF2": -1.04, "RPBE": -0.61, "ωB97M-V on a cluster": -1.02}], "agreement": {"margin": 0.03, "all methods but RPBE and ωB97M-V on a cluster": {"on_each_member's_sign": {"agree": 2, "disagree": 0}, "on_each_pair's_order": {"agree": 1, "disagree": 0}}, "all methods": {"on_each_member's_sign": {"agree": 2, "disagree": 0}, "on_each_pair's_order": {"agree": 1, "disagree": 0}}, "HSE06-D3(BJ) against r²SCAN+rVV10": {"on_each_member's_sign": {"agree": 2, "disagree": 0}, "on_each_pair's_order": {"agree": 1, "disagree": 0}, "mean_difference": -0.015, "mean_absolute_difference_as_percent_of_the_mean_size": 1.7, "mean_absolute_difference_in_changes_between_members_as_percent_of_their_mean_size": 7.1}, "rev-vdW-DF2 against r²SCAN+rVV10": {"on_each_member's_sign": {"agree": 2, "disagree": 0}, "on_each_pair's_order": {"agree": 1, "disagree": 0}, "mean_difference": 0.095, "mean_absolute_difference_as_percent_of_the_mean_size": 6.5, "mean_absolute_difference_in_changes_between_members_as_percent_of_their_mean_size": 7.1}, "RPBE against r²SCAN+rVV10": {"on_each_member's_sign": {"agree": 2, "disagree": 0}, "on_each_pair's_order": {"agree": 1, "disagree": 0}, "mean_difference": 0.665, "mean_absolute_difference_as_percent_of_the_mean_size": 45.5, "mean_absolute_difference_in_changes_between_members_as_percent_of_their_mean_size": 47.1}, "ωB97M-V on a cluster against r²SCAN+rVV10": {"on_each_member's_sign": {"agree": 2, "disagree": 0}, "on_each_pair's_order": {"agree": 1, "disagree": 0}, "mean_difference": 0.11, "mean_absolute_difference_as_percent_of_the_mean_size": 7.5, "mean_absolute_difference_in_changes_between_members_as_percent_of_their_mean_size": 5.7}}}, {"quantity": "the reaction energy, in eV", "methods_and_checks": ["Plane-wave PAW DFT on slabs in VASP 6.6.1, with no zero-point terms. A learned potential proposed the structures, r²SCAN+rVV10 converged them, and any other method is a single point on those. Where 17 saddles from the same search were set against experiments, mostly for small molecules on silicon and metals, r²SCAN+rVV10's energy from the gas was off by 0.38 eV on average (70% of their mean size), and too low in 16. Against seven measured activation energies of eliminations from silanes, halodisilanes and germanes in the gas, r²SCAN+rVV10 with zero-point terms was off by 0.18 eV on average (8%), and missed our mark on the changes between like reactions (0.28 eV off, or about 100% of their mean size). On those molecules ωB97M-V (7%) and CCSD(T) (5%) met our marks. The highest step of one atom's removal didn't predict the measured activation energies of eight whole etches of Si and SiO₂, and missed our mark. Three of those, all by halogens or their atoms, had a stage for which no path to a stable product was found, and the other five were off by 0.8 eV on average (about 80%). These checks, and any counts of repeated searches, are from calculations in our DFT code, another code. The quickest 26 of 28 steps that were searched afresh in both codes had the same sort of outcome, though in one a search found only a part of the path. Their r²SCAN+rVV10 barriers and other energies differed by a mean 0.018 eV (under 2%), and by at most 0.05 eV but for two reaction energies (0.13 and 0.28 eV), whose searches probably found different products. The other 2 weren't compared. RPBE has no dispersion term, so can put a state that dispersion binds, as it does a large adsorbed molecule, far too high. The methods' agreement is therefore also counted without it. A value “on a cluster” is a hybrid's on the slab, corrected to the named method on a cluster that is cut from it, and so isn't independent of that hybrid's. A relay comes back unchanged, so it can't change this energy. Any differences here only show which forms of the surface and the product each case's search found."], "members": [{"member": "H₂O", "note": "Its own record lists a doubt. In its adsorbed complex a proton is shared or has passed to a base. It's to the lowest product found, which is at another bond or site than the path. The path's own is +1.91 eV in r²SCAN+rVV10. ", "r²SCAN+rVV10": 0.64, "HSE06-D3(BJ)": 0.71, "rev-vdW-DF2": 0.67, "RPBE": 1.07}, {"member": "none", "note": "Its own record lists a doubt. In its adsorbed complex a proton is shared or has passed to a base. It's to the lowest product found, which is at another bond or site than the path. The path's own is +1.91 eV in r²SCAN+rVV10. ", "r²SCAN+rVV10": 0.64, "HSE06-D3(BJ)": 0.71, "rev-vdW-DF2": 0.67, "RPBE": 1.07}], "agreement": {"margin": 0.03, "all methods but RPBE": {"on_each_member's_sign": {"agree": 2, "disagree": 0}, "on_each_pair's_order": {"agree": 0, "disagree": 0, "too_close_to_tell": 1}}, "all methods": {"on_each_member's_sign": {"agree": 2, "disagree": 0}, "on_each_pair's_order": {"agree": 0, "disagree": 0, "too_close_to_tell": 1}}, "HSE06-D3(BJ) against r²SCAN+rVV10": {"on_each_member's_sign": {"agree": 2, "disagree": 0}, "on_each_pair's_order": {"agree": 0, "disagree": 0, "too_close_to_tell": 1}, "mean_difference": 0.07, "mean_absolute_difference_as_percent_of_the_mean_size": 10.9, "mean_absolute_difference_in_changes_between_members_as_percent_of_their_mean_size": null}, "rev-vdW-DF2 against r²SCAN+rVV10": {"on_each_member's_sign": {"agree": 2, "disagree": 0}, "on_each_pair's_order": {"agree": 0, "disagree": 0, "too_close_to_tell": 1}, "mean_difference": 0.03, "mean_absolute_difference_as_percent_of_the_mean_size": 4.7, "mean_absolute_difference_in_changes_between_members_as_percent_of_their_mean_size": null}, "RPBE against r²SCAN+rVV10": {"on_each_member's_sign": {"agree": 2, "disagree": 0}, "on_each_pair's_order": {"agree": 0, "disagree": 0, "too_close_to_tell": 1}, "mean_difference": 0.43, "mean_absolute_difference_as_percent_of_the_mean_size": 67.2, "mean_absolute_difference_in_changes_between_members_as_percent_of_their_mean_size": null}}}]}